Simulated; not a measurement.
{"material": "TiRu on InGaAs₂(001)", "family": "metallic compounds on III–V and II–VI semiconductors", "design": {"semiconductor": "InGaAs2", "face": "(001)", "contact": "TiRu"}, "name": "TiRu on InGaAs₂(001)", "semiconductor": "InGaAs2", "semiconductor_face": "(001)", "contact": "TiRu", "contact_structure": "relaxed from COD 1537946", "contact_space_group": "Pm-3m", "spin": "none, so any magnetic order is left out", "terminating_element": null, "segregated_element": null, "method": "Periodic cells of alternating semiconductor and contact, each with two interfaces and its own orientation of the contact, which takes the strain. The learned potential PET-MAD chose each cell's endings and arrangement. Our DFT code then relaxed all but the semiconductor's middle in r²SCAN (PAW, 480 eV). A barrier joins r²SCAN's Fermi level to the bulk's HSE06 band edges through the electrostatic potential in that middle, with spin–orbit coupling in the valence edge. It and the interface energy are means of the cell's two interfaces. The interface energy is against the bulk semiconductor and the strained contact, whose strain energy is the learned potential's, at the chemical potentials given, which are in the middle of any range that is left free, and against the pure element for any added atoms. That with no reservoir has each cell at the potentials that favour it least, of those that the two crystals allow with the difference between the two mixed elements held as given. A relaxation has settled once its forces are under 0.12 eV/Å and the next step promises under 0.03 eV, or once they are under 0.35 eV/Å and two steps have gained under 0.03 eV.", "check_against_measurements": {"summary": "This method failed its comparison with measurements on such contacts. Against 47 published barriers of cleanly laid contacts on III–V crystals, nearly all pure metals and two on an antimony-covered face, it was 0.30 eV off (root mean square), and 0.19 eV too low on average. The difference between two contacts on one crystal was 0.22 eV off, which is worse than the 0.17 eV of predicting none, though the difference between two semiconductors under one metal did beat that. These compounds, the ordered alloys and interface energies are unchecked. So these values are this method's, and aren't known to be a real contact's.", "properties": {}}, "notes": ["with one cell, the barrier is that of the arrangement found, and another search could give a different one", "arsenic's chemical potential is against its layers as r²SCAN relaxed them, which lie much further apart than in grey arsenic", "every interface is clean and at 0 K; the search lets the outer 3 to 4 Å of each crystal mix, which for a reactive metal can take up most or all of the contact, as that may be only 11 Å thick", "the search is short and can miss the lowest arrangement, and the barriers have no image lowering or band bending", "the k-mesh is shifted to leave out the zone's centre, so states at a band's very edge aren't sampled; a negative barrier means that the Fermi level lies in the band, and its size is rough", "VASP supplied the band edges' small steps from the k-mesh to the true extrema, and the spin–orbit shift", "the two mixed elements' chemical potentials differ as the energies of formation of InAs and GaAs do, or as nearly as the contact allows", "InGaAs₂ is an ordered crystal, which stands for the alloy with equal parts"], "caution": "Some of these results are doubtful; see the notes after them.", "electron_barrier_eV": -0.23, "hole_barrier_eV": 0.75, "hse06_band_gap_eV": 0.52, "interface_energy_J_per_m2": 1.03, "interface_energy_with_no_reservoir_J_per_m2": 1.9, "values_are": "means over the cells", "cells_without_a_result": 0, "barrier_standard_error_eV": 0.14, "barrier_standard_error_is": "from the 0.14 eV by which such a contact's cells usually scatter", "chemical_potentials_against_the_elements_eV": {"In": -0.36, "Ga": -0.49, "As": -0.36, "Ti": -0.85, "Ru": -0.85}, "cells": [{"contact_face": "(100)", "contact_strains_percent": [1.0, 1.0], "area_angstrom2": 86.3, "formula": "As46Ga20In21Ru36Ti45", "electron_barrier_eV": -0.23, "hole_barrier_eV": 0.75, "interface_energy_J_per_m2": 1.03, "rough_electron_barriers_at_the_semiconductors_upper_and_lower_faces_from_the_field_in_its_middle_eV": [-0.32, -0.13], "k_mesh": [4, 4, 1], "largest_force_eV_per_angstrom": 0.075, "relaxation_settled": true, "thickest_mixed_layer_angstrom": 0.0, "contact_atoms": 81, "contact_atoms_over_3.6_angstrom_from_the_semiconductors": 54, "structure_from_the_learned_potential": {"lattice_angstrom": [[4.154, 8.308, 0.0], [-8.308, 4.154, 0.0], [-1.275, 1.913, 39.759]], "species": ["Ti", "Ti", "Ti", "Ti", "Ti", "Ti", "Ti", "Ti", "Ti", "Ru", "Ru", "Ru", "Ru", "Ru", "Ru", "Ru", "Ru", "Ru", "Ti", "Ti", "Ti", "Ti", "Ti", "Ti", "Ti", "Ti", "Ti", "As", "As", "As", "As", "As", "As", "In", "In", "In", "In", "In", "As", "As", "As", "As", "As", "Ga", "Ga", "Ga", "Ga", "Ga", "As", "As", "As", "As", "As", "In", "In", "In", "In", "In", "As", "As", "As", "As", "As", "Ga", "Ga", "Ga", "Ga", "Ga", "As", "As", "As", "As", "As", "In", "In", "In", "In", "In", "As", "As", "As", "As", "As", "Ga", "Ga", "Ga", "Ga", "Ga", "As", "As", "As", "As", "As", "In", "In", "In", "In", "In", "As", "As", "As", "As", "As", "Ga", "Ga", "Ga", "Ga", "In", "Ga", "As", "As", "As", "As", "As", "Ti", "Ti", "Ti", "Ti", "Ti", "Ti", "Ti", "Ti", "Ti", "Ru", "Ru", "Ru", "Ru", "Ru", "Ru", "Ru", "Ru", "Ru", "Ti", "Ti", "Ti", "Ti", "Ti", "Ti", "Ti", "Ti", "Ti", "Ru", "Ru", "Ru", "Ru", "Ru", "Ru", "Ru", "Ru", "Ru", "Ti", "Ti", "Ti", "Ti", "Ti", "Ti", "Ti", "Ti", "Ti", "Ru", "Ru", "Ru", "Ru", "Ru", "Ru", "Ru", "Ru", "Ru"], "cartesian_positions_angstrom": [[0.662, 3.282, -16.748], [2.068, 6.059, -16.728], [-3.472, 8.801, -16.715], [-4.87, 6.023, -16.696], [-0.706, 0.509, -16.681], [-6.25, 3.262, -16.679], [-2.107, 4.664, -16.672], [-0.71, 7.423, -16.666], [-3.48, 1.889, -16.634], [-5.561, 8.12, -15.268], [-6.942, 5.372, -15.189], [0.013, 5.374, -15.157], [-2.826, 6.741, -15.148], [-4.164, 10.869, -15.13], [-1.404, 2.595, -15.126], [-4.185, 3.96, -15.116], [1.385, 8.121, -15.122], [-1.399, 9.464, -15.098], [0.783, 3.438, -13.724], [-3.62, 8.648, -13.662], [2.149, 6.04, -13.639], [-2.086, 4.846, -13.577], [-2.161, 11.522, -13.558], [-0.569, 0.512, -13.515], [-0.645, 7.312, -13.523], [-5.14, 6.04, -13.541], [-3.452, 1.806, -13.422], [-4.154, 4.036, -12.446], [-1.204, 2.787, -12.415], [-1.595, 9.284, -12.322], [1.541, 7.932, -12.082], [-5.66, 8.255, -11.945], [-7.233, 4.498, -11.571], [-1.91, 6.149, -10.86], [-2.156, 10.733, -10.157], [-2.065, 1.629, -10.174], [2.058, 6.102, -10.106], [-6.208, 6.373, -10.045], [-3.908, 6.236, -8.854], [-0.163, 6.197, -8.751], [-0.013, 10.43, -8.682], [-4.166, 10.367, -8.569], [-0.038, 2.111, -8.555], [-4.088, 4.228, -7.342], [-4.114, 8.227, -7.311], [0.015, 0.01, -7.208], [-0.053, 4.208, -7.239], [-0.045, 8.289, -7.342], [-6.173, 4.163, -5.946], [2.087, 4.142, -5.962], [2.041, 8.307, -5.947], [-2.098, 4.166, -5.898], [-2.072, 8.3, -5.93], [-2.077, 10.385, -4.323], [-6.231, 6.231, -4.323], [2.077, 6.231, -4.323], [-2.077, 2.077, -4.323], [-2.077, 6.231, -4.323], [-4.154, 2.077, -2.726], [-4.154, 6.231, -2.726], [-4.154, 10.385, -2.726], [0.0, 2.077, -2.726], [0.0, 6.231, -2.726], [-4.154, 4.154, -1.363], [-4.154, 8.308, -1.363], [0.0, 0.0, -1.363], [0.0, 4.154, -1.363], [0.0, 8.308, -1.363], [-6.231, 4.154, 0.0], [2.077, 4.154, 0.0], [2.077, 8.308, 0.0], [-2.077, 4.154, 0.0], [-2.077, 8.308, 0.0], [-2.077, 10.385, 1.597], [-6.231, 6.231, 1.597], [2.077, 6.231, 1.597], [-2.077, 2.077, 1.597], [-2.077, 6.231, 1.597], [-4.154, 2.077, 3.195], [-4.154, 6.231, 3.195], [-4.154, 10.385, 3.195], [0.0, 2.077, 3.195], [0.0, 6.231, 3.195], [-4.154, 4.154, 4.557], [-4.154, 8.308, 4.557], [0.0, 0.0, 4.557], [0.0, 4.154, 4.557], [0.0, 8.308, 4.557], [-6.223, 4.081, 5.908], [2.06, 4.163, 5.941], [2.06, 8.34, 5.925], [-2.071, 4.154, 5.943], [-2.053, 8.298, 5.977], [-6.203, 6.163, 7.432], [2.017, 6.284, 7.504], [-2.002, 2.087, 7.535], [-2.086, 6.21, 7.56], [-2.049, 10.366, 7.592], [-4.224, 10.367, 9.088], [-4.185, 6.378, 9.107], [0.084, 1.944, 9.115], [-4.054, 2.324, 9.148], [-0.037, 6.009, 9.219], [0.885, 3.947, 10.264], [-4.959, 8.372, 10.29], [-4.098, 12.366, 10.453], [-4.254, 4.397, 10.462], [-0.09, 9.498, 11.476], [-0.126, 6.668, 11.538], [-6.218, 3.608, 11.803], [2.719, 8.464, 12.456], [-2.694, 4.611, 12.458], [-4.022, 8.646, 12.555], [0.239, 3.077, 12.617], [-2.023, 2.387, 13.724], [-7.463, 5.017, 13.758], [0.582, 7.909, 13.759], [-1.942, 9.567, 13.797], [-0.517, 5.226, 13.797], [-4.764, 3.887, 13.848], [-3.271, 6.621, 13.928], [-6.06, 7.888, 13.94], [-4.858, 10.68, 13.941], [2.841, 8.642, 15.368], [0.079, 10.065, 15.377], [0.099, 3.067, 15.373], [-5.418, 5.872, 15.386], [-2.644, 4.489, 15.395], [1.487, 5.845, 15.39], [-1.306, 7.278, 15.395], [-2.703, 11.412, 15.432], [-4.038, 8.653, 15.462], [-1.992, 2.406, 16.904], [0.77, 7.956, 16.905], [-7.526, 5.176, 16.926], [-0.589, 5.177, 16.917], [-1.97, 9.352, 16.942], [-4.749, 3.8, 16.955], [-6.137, 7.937, 16.968], [-3.353, 6.567, 16.976], [-4.767, 10.722, 16.974], [-1.287, 7.262, 18.467], [1.475, 5.87, 18.457], [-4.057, 8.643, 18.481], [-2.67, 4.486, 18.468], [0.092, 3.096, 18.443], [-5.442, 5.87, 18.486], [0.095, 10.032, 18.467], [2.857, 8.644, 18.447], [-2.675, 11.415, 18.494], [-0.599, 5.184, 19.978], [-6.14, 7.949, 20.005], [-3.368, 6.568, 20.021], [-1.984, 2.412, 19.993], [-7.522, 5.18, 20.005], [-4.754, 3.799, 20.028], [0.784, 7.953, 19.981], [-4.755, 10.721, 20.006], [-1.982, 9.338, 20.015], [-1.292, 7.266, 21.529], [1.477, 5.877, 21.5], [-4.062, 8.64, 21.539], [-2.682, 4.493, 21.55], [0.089, 3.101, 21.516], [-5.448, 5.866, 21.565], [0.098, 10.036, 21.552], [2.866, 8.645, 21.527], [-2.671, 11.411, 21.571]]}, "structure_relaxed_in_r2scan": {"lattice_angstrom": [[4.154, 8.308, 0.0], [-8.308, 4.154, 0.0], [-1.26, 1.907, 39.636]], "species": ["Ti", "Ti", "Ti", "Ti", "Ti", "Ti", "Ti", "Ti", "Ti", "Ru", "Ru", "Ru", "Ru", "Ru", "Ru", "Ru", "Ru", "Ru", "Ti", "Ti", "Ti", "Ti", "Ti", "Ti", "Ti", "Ti", "Ti", "As", "As", "As", "As", "As", "As", "In", "In", "In", "In", "In", "As", "As", "As", "As", "As", "Ga", "Ga", "Ga", "Ga", "Ga", "As", "As", "As", "As", "As", "In", "In", "In", "In", "In", "As", "As", "As", "As", "As", "Ga", "Ga", "Ga", "Ga", "Ga", "As", "As", "As", "As", "As", "In", "In", "In", "In", "In", "As", "As", "As", "As", "As", "Ga", "Ga", "Ga", "Ga", "Ga", "As", "As", "As", "As", "As", "In", "In", "In", "In", "In", "As", "As", "As", "As", "As", "Ga", "Ga", "Ga", "Ga", "In", "Ga", "As", "As", "As", "As", "As", "Ti", "Ti", "Ti", "Ti", "Ti", "Ti", "Ti", "Ti", "Ti", "Ru", "Ru", "Ru", "Ru", "Ru", "Ru", "Ru", "Ru", "Ru", "Ti", "Ti", "Ti", "Ti", "Ti", "Ti", "Ti", "Ti", "Ti", "Ru", "Ru", "Ru", "Ru", "Ru", "Ru", "Ru", "Ru", "Ru", "Ti", "Ti", "Ti", "Ti", "Ti", "Ti", "Ti", "Ti", "Ti", "Ru", "Ru", "Ru", "Ru", "Ru", "Ru", "Ru", "Ru", "Ru"], "cartesian_positions_angstrom": [[0.65, 3.274, -16.7], [2.048, 6.064, -16.706], [-3.479, 8.81, -16.689], [-4.875, 6.02, -16.671], [-0.725, 0.508, -16.646], [-6.255, 3.265, -16.625], [-2.115, 4.652, -16.643], [-0.72, 7.436, -16.645], [-3.494, 1.892, -16.566], [-5.578, 8.125, -15.244], [-6.949, 5.369, -15.156], [-0.022, 5.362, -15.152], [-2.822, 6.741, -15.139], [-4.183, 10.879, -15.133], [-1.411, 2.595, -15.09], [-4.189, 3.978, -15.085], [1.361, 8.108, -15.112], [-1.428, 9.478, -15.073], [0.774, 3.386, -13.692], [-3.644, 8.714, -13.686], [2.096, 5.997, -13.692], [-2.09, 4.808, -13.613], [-2.181, 11.599, -13.554], [-0.617, 0.487, -13.582], [-0.698, 7.316, -13.585], [-5.025, 6.123, -13.596], [-3.474, 1.843, -13.435], [-4.181, 4.094, -12.392], [-1.209, 2.757, -12.359], [-1.608, 9.301, -12.344], [1.481, 7.917, -12.167], [-5.656, 8.275, -11.915], [-7.368, 4.458, -11.479], [-1.925, 6.138, -10.88], [-2.139, 10.748, -10.157], [-1.971, 1.381, -10.124], [2.07, 6.118, -10.105], [-6.222, 6.371, -10.071], [-3.927, 6.214, -8.839], [-0.159, 6.2, -8.733], [0.032, 10.421, -8.707], [-4.148, 10.358, -8.543], [-0.011, 2.145, -8.5], [-4.084, 4.205, -7.357], [-4.113, 8.211, -7.313], [0.035, 0.022, -7.205], [-0.043, 4.23, -7.223], [-0.039, 8.299, -7.356], [-6.159, 4.157, -5.928], [2.096, 4.146, -5.938], [2.047, 8.31, -5.94], [-2.099, 4.167, -5.885], [-2.066, 8.299, -5.921], [-2.077, 10.385, -4.323], [-6.231, 6.231, -4.323], [2.077, 6.231, -4.323], [-2.077, 2.077, -4.323], [-2.077, 6.231, -4.323], [-4.154, 2.077, -2.726], [-4.154, 6.231, -2.726], [-4.154, 10.385, -2.726], [0.0, 2.077, -2.726], [0.0, 6.231, -2.726], [-4.154, 4.154, -1.363], [-4.154, 8.308, -1.363], [0.0, 0.0, -1.363], [0.0, 4.154, -1.363], [0.0, 8.308, -1.363], [-6.231, 4.154, 0.0], [2.077, 4.154, 0.0], [2.077, 8.308, 0.0], [-2.077, 4.154, 0.0], [-2.077, 8.308, 0.0], [-2.077, 10.385, 1.597], [-6.231, 6.231, 1.597], [2.077, 6.231, 1.597], [-2.077, 2.077, 1.597], [-2.077, 6.231, 1.597], [-4.154, 2.077, 3.195], [-4.154, 6.231, 3.195], [-4.154, 10.385, 3.195], [0.0, 2.077, 3.195], [0.0, 6.231, 3.195], [-4.154, 4.154, 4.557], [-4.154, 8.308, 4.557], [0.0, 0.0, 4.557], [0.0, 4.154, 4.557], [0.0, 8.308, 4.557], [-6.219, 4.068, 5.91], [2.054, 4.182, 5.935], [2.059, 8.338, 5.915], [-2.072, 4.157, 5.925], [-2.051, 8.3, 5.96], [-6.194, 6.171, 7.42], [1.992, 6.299, 7.54], [-2.025, 2.091, 7.535], [-2.049, 6.208, 7.563], [-2.021, 10.349, 7.621], [-4.215, 10.356, 9.082], [-4.171, 6.438, 9.067], [0.079, 1.921, 9.077], [-4.042, 2.296, 9.178], [-0.048, 6.053, 9.268], [0.827, 3.94, 10.233], [-5.024, 8.38, 10.3], [-4.086, 12.355, 10.458], [-4.298, 4.432, 10.386], [-0.014, 9.637, 11.641], [-0.242, 6.763, 11.638], [-6.195, 3.657, 11.799], [2.731, 8.476, 12.438], [-2.746, 4.579, 12.387], [-4.006, 8.63, 12.583], [0.261, 3.097, 12.583], [-1.978, 2.425, 13.758], [-7.439, 5.065, 13.803], [0.655, 7.894, 13.85], [-1.935, 9.472, 13.872], [-0.573, 5.216, 13.839], [-4.76, 3.84, 13.911], [-3.314, 6.545, 13.926], [-6.094, 7.919, 13.98], [-4.802, 10.72, 13.933], [2.844, 8.644, 15.348], [0.089, 10.044, 15.36], [0.104, 3.081, 15.357], [-5.422, 5.86, 15.393], [-2.657, 4.478, 15.376], [1.473, 5.864, 15.38], [-1.301, 7.269, 15.373], [-2.688, 11.401, 15.407], [-4.047, 8.647, 15.41], [-1.981, 2.4, 16.863], [0.779, 7.95, 16.895], [-7.521, 5.177, 16.9], [-0.592, 5.177, 16.901], [-1.975, 9.344, 16.92], [-4.753, 3.796, 16.943], [-6.145, 7.939, 16.939], [-3.354, 6.562, 16.932], [-4.762, 10.724, 16.926], [-1.291, 7.26, 18.422], [1.474, 5.873, 18.416], [-4.059, 8.642, 18.423], [-2.675, 4.483, 18.424], [0.089, 3.098, 18.403], [-5.446, 5.868, 18.446], [0.097, 10.03, 18.426], [2.863, 8.645, 18.404], [-2.673, 11.416, 18.45], [-0.6, 5.182, 19.929], [-6.139, 7.948, 19.946], [-3.368, 6.566, 19.956], [-1.982, 2.411, 19.931], [-7.522, 5.18, 19.952], [-4.754, 3.796, 19.981], [0.786, 7.95, 19.925], [-4.754, 10.72, 19.94], [-1.983, 9.336, 19.951], [-1.297, 7.262, 21.45], [1.477, 5.872, 21.423], [-4.06, 8.639, 21.455], [-2.685, 4.483, 21.48], [0.088, 3.094, 21.442], [-5.446, 5.862, 21.491], [0.095, 10.038, 21.469], [2.868, 8.647, 21.445], [-2.668, 11.416, 21.495]]}}], "notes_on_the_results": {"notes": ["in cell 1 the two interfaces together are rich in the semiconductor's anions, as the search could choose among a face's endings and add atoms; a real contact with fewer to draw on could have another barrier", "at electron barriers under 0.17 eV the Fermi level is inside r²SCAN's own conduction band, whose electrons may hold the barrier up", "the search could add or remove atoms at the chemical potentials given, as if from a reservoir, and the interface energy includes what that gained; had the two crystals been their only source, with pure elements left over or the alloy's proportions shifted, the same cells would give 1.90 J/m², or less if those elements reacted in turn", "along (001) this ordered alloy is a stack of pure planes, and the search tried only three of each face's four endings, so which parent compound's layer meets the contact, and a surplus of up to a plane, may come from that limit or from only a slight preference", "the calculated gap is 0.2 to 0.4 eV narrower than the measured one"]}, "run_times": ["structure search with the learned potential PET-MAD, 5 runs (100 to 200 atoms): 483 to 1,201 s each on 16 vCPUs (AMD EPYC).", "r²SCAN relaxation in our DFT code (168 atoms): 496 s on 16 vCPUs (AMD EPYC).", "r²SCAN single point in our DFT code (168 atoms): 742 s on 60 vCPUs (AMD EPYC)."]}